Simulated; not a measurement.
{"formula": "Bi2Te2S", "space_group": "R-3m", "property": "point defect", "of": {"defect": "interstitial Te"}, "method": {"name": "r²SCAN+rVV10 supercell at one k-point, searched from several starting structures in PBEsol, corrected for its size, and set against HSE06's band edges", "program": "VASP 6.6.1, with our DFT code for the band edges and the permittivity, and pydefect 0.10.1 for the correction", "known_error": "This sort of defect wasn't checked systematically, but donors' levels deeper than 0.1 eV were 0.4 eV from measured ones on average, and anion vacancies' 0.6 eV; formation energies were 0.5 eV off for Schottky and Frenkel pairs, nearly all in halides, and a like calculation of neutral oxygen vacancies was 0.8 eV off."}, "notes": ["Charges from +4 to −2 were calculated, in a supercell of 50 atoms whose images lie 11.3 Å apart. There, at one mean-value k-point, away from Γ, VASP relaxed 34 defect structures with PBEsol, and then, with r²SCAN+rVV10, the best at each charge that the defect held. A relaxation stops, often at its first step in the second functional, once it is predicted to gain under 4 meV more in the first or 8 meV in the second, and that gain is counted. One that runs out of steps may have up to 50 meV left. The size correction (after Kumagai and Oba) uses a static permittivity of 16 to 84 by axis.", "Each charge's spin was chosen in PBEsol, at a k-point that splits degenerate levels, so a higher one may be the true one. Only its likeliest places were calculated, so a lower one may have been missed. Only the nearest neighbours are listed, so longer bonds may be left out.", "The remaining notes are on the crystal's structure and ground state.", "The ground state's two gaps alone don't show whether spin–orbit coupling has inverted the bands.", "Without spin–orbit coupling, the gap in r²SCAN+rVV10 of a compound of Pb, Bi or Po can be far wider than the real one, as it is in PbTe and Bi₂Te₃.", "With spin–orbit coupling a gap in r²SCAN+rVV10 is usually too narrow, unless the bands are inverted, so it needn't be nearer the real one than the gap without."], "caution": "Some of these results are doubtful; see the notes after them.", "values": {"host_band_gap_eV": 0.78, "stable_charges": [4, 1, 0], "further_charges_may_be_stable": true, "transition_levels": [{"charges": "+4/+1", "above_valence_band_eV": 0.47, "below_conduction_band_eV": 0.31}, {"charges": "+1/0", "above_valence_band_eV": 0.51, "below_conduction_band_eV": 0.27}], "formation_energy_with_fermi_level_at_valence_band_top_eV": {"+4": 0.25, "+3": 0.97, "+2": 1.29, "+1": 1.67, "0": 2.18, "-1": 3.2, "-2": 4.01}, "formation_energy_with_fermi_level_in_mid_gap_eV": 1.81, "growth_for_these_energies": {"favours_the_defect": "most", "chemical_potentials_from_elements_at_0_K_eV": {"Te": 0.0}, "in_equilibrium_with": ["elemental Te"]}, "opposite_growth": {"chemical_potentials_from_elements_at_0_K_eV": {"Te": -0.47}, "in_equilibrium_with": ["elemental Bi", "solid Bi₂S₃ from the Materials Project"], "adds_to_formation_energy_eV": 0.47}, "unpaired_electrons": {"+4": 0, "+1": 1, "0": 0}, "capture_of_a_carrier": {"charge_before": 2, "captures": "electron", "zero_phonon_line_eV": 0.41, "relaxation_energy_eV": 0.31, "mean_phonon_energy_meV": 13, "huang_rhys_factor": 24.6, "classical_barrier_to_nonradiative_capture_eV": 0.01, "emission_peak_if_radiative_eV": null, "emission_width_at_300_K_eV": null}}, "structure": {"cell": {"a": 4.256, "c": 30.538}, "sites": [["Bi", "6c", 0, 0, 0.3901], ["Te", "6c", 0, 0, 0.2185], ["S", "3a", 0, 0, 0]], "relaxed_in": "r²SCAN+rVV10", "starting_structure": "a measured one from the Crystallography Open Database"}, "ground_state": {"method": "r²SCAN+rVV10", "program": "our DFT code", "energy_above_hull_meV_per_atom": 0, "magnetic_order": "none"}, "notes_on_the_results": {"notes": ["Aligned by the mean electrostatic potential, HSE06's valence-band top lies 0.16 eV below r²SCAN+rVV10's, and its conduction-band bottom 0.05 eV above r²SCAN+rVV10's, whose gap is 0.57 eV with the supercell's settings. These values leave out spin–orbit coupling, which narrows the ground state's gap by 0.41 eV. Unless it is said below, a deep level stays put while those edges move, so its depth changes by that edge's shift.", "The level (+4/+1) takes more than one electron at once (negative U), and there the charge +3 lies 0.25 eV higher and +2 lies 0.10 eV higher. No negative state was found to be stable in the gap (though the crossing (0/−1) lies only 0.24 eV inside the conduction band).", "At a charge of 0, it has 3 Te at 2.74 to 3.32 Å and 1 Bi at 2.90 Å, and one Te atom has moved 1.4 Å away from it. At a charge of +1, with one unpaired electron and 40% of the atoms' spin on one Te, it has 2 Te at 2.69 to 3.24 Å and 1 Bi at 2.95 Å, and one Te atom has moved 1.1 Å away from it. At a charge of +4, it has 6 Te at 2.99 Å and 2 Bi at 3.64 Å.", "At a charge of −2 it or the atoms near it can rearrange, but the best such structure that was found misses being stable by 0.27 eV where it comes nearest: it has 4 Bi at 2.87 to 3.49 Å and 3 S at 3.12 to 3.33 Å, and one Bi atom has moved 2.1 Å away from it.", "At a charge of +2 the defect can capture an electron from the conduction-band bottom, which frees 0.41 eV. The atoms then move, by 6.5 amu^½ Å in mass-weighted distance, and give 0.31 eV to phonons, so the emission peaks at 0.09 eV. Of that relaxation, 0.05 eV is the correction for the cell's size, mostly for the ions' polarisation beyond it. The motion and its forces are only those within the cell. By the forces that set off that motion, the phonons' mean energy is 13 meV, and so the Huang–Rhys factor is 25. That makes the band 0.15 eV wide at half its height in the cold, and 0.30 eV at 300 K. The two states' parabolas cross 0.01 eV up, which is the classical barrier to capture without light. Any error in HSE06's gap passes into these energies. This capture is at the level (+2/+1), 0.38 eV above the valence-band top and 0.41 eV below the conduction-band bottom. That isn't among the levels above, since the state at a charge of +2 misses being stable by 0.10 eV where it comes nearest. In that state, it has 4 Te at 2.73 to 3.26 Å and 1 Bi at 3.02 Å, and one Te atom has moved 1.0 Å away from it. Stiff modes rule the phonons' mean energy, so the Huang–Rhys factor is a lower bound. By these energies so much of what the capture frees goes to phonons that it would hardly give light, so its peak and width are only for information. In our tests in GaN, this method's emission peaks were 0.15 to 0.9 eV too low.", "Not every starting structure settled in the search for a distortion that traps an electron at a charge of +2, so a lower state at a charge of +1 may have been missed.", "The remaining notes are on the crystal's structure and ground state.", "Learned potentials relaxed some other structures of this formula and put them higher, and DFT didn't calculate them, so one may still be lower."]}, "run_times": {"this_property": ["Our DFT code, r²SCAN single point, 2 runs (5 atoms): 3 s (64 k-points) and 5 s (338 k-points) on 4 vCPUs (AMD EPYC).", "Our DFT code, r²SCAN single point with band energies, 3 runs (5 atoms): from 3 s (169 k-points, bands at 3 k-points) to 6 s (169 k-points, bands at 88 k-points) on 4 vCPUs, summing to 14 s.", "Our DFT code, HSE06 single point with band energies (5 atoms, 100 k-points, bands at 3 k-points): 28 s on 16 vCPUs (AMD EPYC).", "Our DFT code, r²SCAN DFPT Γ-point phonons, permittivity and Born charges with their ground state (5 atoms, 338 k-points, further k-points of its own for the field's response): 2.3 min on 4 vCPUs (Intel Xeon 6975P-C).", "pydefect, finite-size charge corrections, 34 runs: 2 to 3 s each on 4 vCPUs, summing to 72 s.", "Its runs, timed or not, include those on the perfect crystal, and any on an element, but not those behind its hull of competing phases."]}}